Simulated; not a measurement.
{"formula": "Mg2VNi9", "space_group": "P4/mmm", "property": "Bader charges", "method": {"name": "r²SCAN, with Bader's analysis of the density", "program": "our DFT code", "known_error": "In our tests on over 100 crystals, our DFT code's and VASP's mean charges of an element differed by 0.01 e in the median, and by about 0.3 e at most, in perchlorates, where our DFT code's match a calculation with all the electrons."}, "notes": ["Sites are numbered by element in the order of the structure's list, and are given only where an element's atoms differ by 0.05 e or more.", "A Bader charge is not an oxidation state: in a salt it's usually smaller, and in an alloy it also counts how the atoms share the space.", "Our own script averages the atoms' charges, and gives any maximum of the density on a bond between two like atoms of a non-metal or metalloid to those atoms.", "Electrons between the atoms, as in an electride, count as an atom's unless the density has a maximum there.", "The remaining notes are on the crystal's structure and ground state.", "r²SCAN can give a metal moments that are too large, or that the real one lacks, and can choose the wrong order."], "caution": "The crystal's structure or ground state is in some doubt; see the notes after the results.", "structure": {"cell": {"a": 3.57, "c": 10.73}, "sites": [["Mg", "2g", 0, 0, 0.3305], ["V", "1a", 0, 0, 0], ["Ni", "1c", 0.5, 0.5, 0], ["Ni", "2e", 0, 0.5, 0.5], ["Ni", "2h", 0.5, 0.5, 0.3297], ["Ni", "4i", 0, 0.5, 0.1568]], "relaxed_in": "r²SCAN", "starting_structure": "a calculated one, made by putting other elements into a structure from the Materials Project or the Crystallography Open Database and relaxing it with the learned potential PET-OMat"}, "values": {"mean_charges_e": {"Mg": 1.59, "V": 1.16, "Ni": -0.48}, "charges_of_unlike_sites_e": {"Ni1": -0.35, "Ni2": -0.5, "Ni3": -0.55, "Ni4": -0.47}, "mean_basin_volumes_Å3": {"Mg": 4.8, "V": 9.0, "Ni": 13.1}}, "ground_state": {"method": "r²SCAN", "program": "our DFT code", "energy_above_hull_meV_per_atom": 39, "magnetic_order": "ferromagnetic", "kind_of_order_is_decided_in_this_method": false}, "notes_on_the_results": {"notes": ["The remaining notes are on the crystal's structure and ground state.", "The magnetic order is undecided, since the lowest states are too close to rank with confidence."]}, "run_times": {"this_property": ["Our DFT code, r²SCAN single point with Bader charges (12 atoms, 784 k-points, spin-polarised): 42 s on 16 vCPUs (AMD EPYC)."]}}